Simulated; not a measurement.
{"what": "The least recoil energy that knocks Si off a surface, as in sputtering and in the ion step of plasma atomic layer etching", "surface": "bare β-Si₃N₄(10-10)", "kick": "It's given to the Si atom, along the outward normal.", "series": "Other records change the material, its ending, the modifier, its coverage, the kicked atoms or the angle.", "method": "Born–Oppenheimer molecular dynamics in plane-wave PAW DFT, with r²SCAN in VASP, a cutoff of 400 eV and no dipole correction. It has Γ alone, Gaussian smearing of 0.08 eV, whose free energy it follows, and the PAW files H, N and Si.", "search": "The kicked atoms are given one common velocity, and the rest start still, at 0 K. Velocity Verlet moves them on VASP's forces, with no thermostat and a time step that keeps each move under about 0.1 Å. As bonds stretch, the electrons are solved again from spin-polarised starts, and a lower state is taken. A trial near the threshold then goes back to about where that state became the lower. The energy that it still gains is added to the outward motion of the kicked atoms and their ligands. A trial ends once the leading atom has turned back, or has come clear, with whatever it carries, by 2.5 Å more than the covalent radii's sum and at least 4 Å, or by 0.8 Å less once it's over the whole slab and pulled by under 0.2 eV/Å. One that does neither in 1.6 ps or 700 steps, or that nears the slab's next image, counts as not leaving. One that is clear counts as leaving if it has energy to spare. That is its kinetic energy along the normal, less the binding that remains and the numerical drift of the total energy, of which a hot molecule, or one with atoms that weren't kicked, is charged only its rise's share. The binding comes from the slab and the fragment calculated apart, each neutral and as it stands. Kicks are tried until one that takes it off and one that doesn't lie within 6%. That assumes that a stronger kick never does less, which can fail where the atom runs into others or can take them with it. Where that seemed likely, a weaker kick was tried too.", "limits": "This is one site and one direction, and counts only the first flight. What leaves is taken to be neutral, and the electrons stay in their lowest state that was found. Their total spin is free to change, which a real flight may be too quick for, and would then cost more. There are no vibrations, which would spread the threshold, and no spin–orbit coupling, which would lower it for a heavy open-shell atom. It isn't the ion energy at which sputtering begins, since an ion passes on only part of its energy, and that has to be turned outwards.", "check_against_measurements": "Three thresholds in r²SCAN were checked against electron-beam damage. A threshold's largest part is the energy to free an atom, which was checked by 24 elements' cohesive energies, without zero-point or spin–orbit terms. In r²SCAN those are a mean of 0.36 eV (6%) off, and the differences between elements 0.51 eV (25%), of which 94% have the right sign. The three thresholds meet the marks that were set beforehand, and those differences miss theirs, of 20%. Neither check has a surface of this sort, so it's unchecked.", "slab": "H₁₂N₄₈Si₃₆, over 132 Å². The slab was cut from the bulk crystal, with six planes of Si. Its lowest layers are held at the bulk's places, and their cut bonds are capped with H. Its top was annealed with the learned potential PET-MAD-S 1.6, and r²SCAN+rVV10 then chose among several forms. This is the cleaved face, on which half of the threefold Si atoms have sunk towards a fourth N. It has states in the gap. Its lattice is r²SCAN+rVV10's, from our DFT code. Its free atoms were relaxed in r²SCAN in VASP, to a largest force of 0.03 eV/Å.", "threshold_in_r²SCAN": {"eV": 14.8, "between_eV": [14.69, 15.5], "found": "where the spare energy vanishes, by interpolation", "the_Si_leaves_just_above_it_as": "Si", "ratio_to_the_frozen_removal_energy": 1.1}, "the_kicked_atoms": {"about": "In r²SCAN, before the kick. Bonds are judged by distance, up to 1.25 times the covalent radii's sum, but none is counted between a compound's cations, and only one for an H on a non-metal. Bader's charges scatter by about 0.1 e between like atoms.", "kicked_mass_Da": 28.1, "depth_of_the_Si_under_the_highest_atom_Å": 0.55, "bonds_to_the_rest_Å": {"Si–N": [1.68, 1.69, 1.69, 2.12]}, "Bader_charges_e": {"the_kicked_Si": 2.97, "mean_of_the_atoms_that_hold_it": {"N": -2.28}}, "the_slab's_gap_on_these_k_points_eV": 1.9}, "frozen_removal_energy": {"about": "The energy to take the kicked atoms far away with every atom frozen, theirs and the slab's, as single points on the r²SCAN structure. The slab and the free atoms are each neutral, and each the lowest that a few starting spins led to. The other methods start from r²SCAN's electronic states, and only rVV10 has long-range dispersion. Nothing relaxes, so it's more than a desorption energy.", "eV": {"r²SCAN": 13.46, "r²SCAN+rVV10": 13.64, "PBEsol": 13.86, "RPBE": 12.2, "HSE06": 14.07}, "the_methods": "agree that it costs energy", "spread_eV": 1.87, "spread_%_of_r²SCAN's": 13.9, "moments_in_r²SCAN_μB": {"free Si": 2, "the slab that is left": 4.0}}, "trials_in_r²SCAN": [{"kick_eV": 14.69, "outcome": "Si comes clear, but would fall back", "after_fs": 103, "steps_calculated": 58, "highest_rise_Å": 4.46, "kinetic_energy_along_the_normal_eV": 0.27, "binding_that_remains_eV": 0.3, "spare_eV": -0.15, "gained_by_changes_of_spin_state_eV": 0.1, "drift_of_the_total_energy_%_of_the_kick": 0.8}, {"kick_eV": 15.5, "outcome": "Si leaves", "after_fs": 86, "steps_calculated": 54, "highest_rise_Å": 4.7, "kinetic_energy_along_the_normal_eV": 1.13, "binding_that_remains_eV": 0.19, "spare_eV": 0.87, "gained_by_changes_of_spin_state_eV": 0.11, "drift_of_the_total_energy_%_of_the_kick": 0.4}, {"kick_eV": 19.14, "outcome": "Si leaves", "after_fs": 62, "steps_calculated": 55, "highest_rise_Å": 4.88, "kinetic_energy_along_the_normal_eV": 4.99, "binding_that_remains_eV": 0.32, "spare_eV": 4.58, "gained_by_changes_of_spin_state_eV": 0.11, "drift_of_the_total_energy_%_of_the_kick": 0.5}], "least_energy_of_a_particle_that_could_give_the_kick": {"about": "By the kinematics of one elastic head-on collision, from the r²SCAN threshold. They hold only for one direct hit from behind the atom, as by an electron that has crossed a thin foil, and aren't thresholds for a plasma's ions.", "an_ion_eV": {"He": 33.9, "Ne": 15.2, "Ar": 15.3, "Kr": 19.7, "Xe": 25.5}, "an_electron_keV": 163.0}, "tests_of_the_method": {"The frozen removal energy in r²SCAN on a shifted 2×2 mesh": {"eV": 13.56, "difference_eV": 0.1, "difference_%": 0.7}}, "structure": {"about": "In Å, with atoms counted from 0.", "cell": [[11.558, 0.0, 0.0], [-1.572, 11.451, 0.0], [0.0, 0.0, 20.4]], "symbols": ["Si", "Si", "Si", "Si", "Si", "Si", "N", "N", "N", "N", "N", "N", "N", "N", "N", "N", "N", "N", "N", "N", "N", "N", "N", "N", "Si", "Si", "Si", "Si", "Si", "Si", "Si", "Si", "Si", "Si", "Si", "Si", "N", "N", "N", "N", "N", "N", "N", "N", "N", "N", "N", "N", "Si", "Si", "Si", "Si", "Si", "Si", "Si", "Si", "Si", "Si", "Si", "Si", "N", "N", "N", "N", "N", "N", "N", "N", "N", "N", "N", "N", "N", "N", "N", "N", "N", "N", "Si", "Si", "Si", "Si", "Si", "Si", "H", "H", "H", "H", "H", "H", "H", "H", "H", "H", "H", "H"], "positions": [[8.683, 2.225, 3.477], [10.872, 0.317, 3.477], [6.495, 4.134, 3.477], [-0.071, 9.859, 3.477], [2.118, 7.951, 3.477], [4.306, 6.042, 3.477], [5.232, 0.477, 3.956], [5.848, 10.02, 3.956], [3.044, 2.386, 3.956], [8.037, 8.111, 3.956], [10.225, 6.203, 3.956], [0.855, 4.294, 3.956], [7.058, 2.571, 3.975], [9.247, 0.663, 3.975], [4.87, 4.48, 3.975], [9.863, 10.205, 3.975], [0.493, 8.297, 3.975], [2.681, 6.388, 3.975], [3.159, 9.145, 4.179], [5.348, 7.237, 4.179], [0.971, 11.054, 4.179], [7.536, 5.328, 4.179], [9.725, 3.42, 4.179], [0.355, 1.511, 4.179], [2.614, 10.729, 4.629], [4.802, 8.82, 4.629], [1.998, 1.186, 4.629], [6.991, 6.912, 4.629], [9.18, 5.004, 4.629], [-0.19, 3.095, 4.629], [6.138, 1.516, 4.997], [6.754, 11.059, 4.997], [3.95, 3.425, 4.997], [8.943, 9.15, 4.997], [-0.427, 7.242, 4.997], [1.761, 5.333, 4.997], [7.274, 0.606, 5.906], [7.871, 10.152, 5.908], [5.067, 2.518, 5.908], [10.079, 8.24, 5.906], [0.69, 6.335, 5.908], [2.898, 4.423, 5.906], [2.765, 10.876, 6.365], [4.775, 8.768, 6.477], [1.971, 1.134, 6.477], [7.142, 7.059, 6.365], [9.152, 4.951, 6.477], [-0.04, 3.242, 6.365], [4.003, 10.173, 7.406], [6.273, 8.195, 7.405], [3.468, 0.561, 7.405], [8.38, 6.356, 7.406], [10.65, 4.378, 7.405], [1.198, 2.539, 7.406], [7.385, 0.757, 7.652], [8.022, 10.279, 7.654], [5.218, 2.645, 7.654], [10.19, 8.391, 7.652], [0.841, 6.462, 7.654], [3.009, 4.574, 7.652], [6.977, 2.475, 7.877], [9.103, 0.493, 8.011], [4.726, 4.31, 8.011], [9.781, 10.109, 7.877], [0.349, 8.127, 8.011], [2.6, 6.292, 7.877], [3.025, 9.003, 8.37], [5.243, 7.069, 8.367], [0.866, 10.886, 8.367], [7.402, 5.186, 8.37], [9.62, 3.252, 8.367], [0.22, 1.369, 8.37], [4.875, 11.108, 8.384], [7.077, 9.187, 8.387], [4.272, 1.552, 8.387], [9.252, 7.291, 8.384], [-0.105, 5.369, 8.387], [2.071, 3.474, 8.384], [1.408, 9.329, 8.309], [3.708, 7.549, 7.836], [-0.669, 11.366, 7.836], [5.785, 5.512, 8.309], [8.084, 3.732, 7.836], [10.162, 1.695, 8.309], [4.838, 0.961, 3.159], [5.454, 10.504, 3.159], [2.649, 2.87, 3.159], [7.642, 8.595, 3.159], [9.831, 6.686, 3.159], [0.461, 4.778, 3.159], [8.768, 2.326, 2.0], [10.956, 0.417, 2.0], [6.58, 4.234, 2.0], [0.014, 9.96, 2.0], [2.203, 8.051, 2.0], [4.391, 6.142, 2.0]], "held_atoms": [0, 1, 2, 3, 4, 5, 6, 7, 8, 9, 10, 11, 12, 13, 14, 15, 16, 17, 18, 19, 20, 21, 22, 23, 24, 25, 26, 27, 28, 29, 30, 31, 32, 33, 34, 35, 84, 85, 86, 87, 88, 89, 90, 91, 92, 93, 94, 95], "kicked_atoms": [79], "direction_of_the_kick": [0, 0, 1], "moves_of_over_0.2_Å_by_the_end_of_the_trial_at_15.5_eV": {"N 43": [-0.15, -0.17, -0.02], "Si 48": [-0.08, -0.29, 0.11], "Si 49": [-0.27, -0.12, 0.11], "N 65": [-0.32, -0.36, 0.44], "N 66": [0.01, 0.09, 0.33], "N 67": [0.1, 0.03, 0.34], "Si 78": [0.04, -0.02, 0.23], "Si 79": [-0.51, -0.57, 4.7], "Si 81": [-0.02, 0.04, 0.23]}}, "run_times": ["r²SCAN relaxation in VASP (96 atoms): 489 s on 16 vCPUs (AMD EPYC).", "single point in VASP (r²SCAN), 7 runs (95 to 96 atoms): 79 to 1,192 s each on 16 vCPUs (AMD EPYC, Intel Xeon).", "single points of a free atom or molecule in VASP, in several spin states (r²SCAN) (1 atoms): 33 s on 16 vCPUs (AMD EPYC).", "a leg of a r²SCAN trajectory in VASP, 9 runs (96 atoms): 893 to 5,152 s each on 16 vCPUs (AMD EPYC, Intel Xeon).", "single points in VASP (r²SCAN, r²SCAN+rVV10, PBEsol, RPBE), 2 runs (95 to 96 atoms): 97 to 289 s each on 16 vCPUs (AMD EPYC).", "single points of a free atom or molecule in VASP, in several spin states (r²SCAN, r²SCAN+rVV10, PBEsol, RPBE) (1 atoms): 51 s on 16 vCPUs (AMD EPYC).", "r²SCAN single point in VASP, with Bader's charges by critic2 (96 atoms): 90 s on 16 vCPUs (AMD EPYC).", "single points in VASP (r²SCAN, HSE06), 2 runs (95 to 96 atoms): 247 to 572 s each on 16 vCPUs (AMD EPYC).", "single points of a free atom or molecule in VASP, in several spin states (r²SCAN, HSE06) (1 atoms): 46 s on 16 vCPUs (AMD EPYC)."]}